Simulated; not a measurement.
{"step": "WF6* → WF5* + F*", "covered_by": "W*, 23 in the cell, or 18.5 a nm²", "face": "tetragonal WSi₂(112)", "about": "Part of a network of reactions for the thermal atomic layer deposition of WSi2 on itself. The slab was cut from the crystal at rev-vdW-DF2's lattice (a = 3.226, c = 7.858 Å), and is 8.4 Å thick, with its lowest 57% of atoms held and Si outermost. In rev-vdW-DF2 it had the lowest surface energy of 19 endings of 9 low-index faces that aren't polar, each in its smallest cell, at chemical potentials midway between those of the film's equilibria with its two neighbouring solids. In rev-vdW-DF2's tests of this slab with Cl, CO and an adatom, a finer k-mesh than the energies' moved an energy of adsorption by up to 0.005 eV (0.3%), a wider cell (where the site was the same) by 0.04 eV (2.4%), and more held layers by 0.09 eV (5.5%), where the percentages are of those energies' mean size. Its outer atoms shift off their symmetric places, in patterns that lie within 0.02 eV a cell of one another. The film is taken to be this form of the crystal, though it may grow in another, or be amorphous.", "method": "Plane-wave PAW DFT in our DFT code. rev-vdW-DF2 made the structures and vibrations, from starts that learned potentials proposed, and r²SCAN+rVV10, optB88-vdW and RPBE are single points on those structures. optB88-vdW is close kin to rev-vdW-DF2, so their agreement shows little. RPBE has no dispersion, so it binds large fragments too weakly, to the slab and to each other. A star marks what is adsorbed. Energies are electronic, with no zero-point energy unless they say so. PET-MAD ran with D3 dispersion. The slab is W24Si60, with its lowest 48 atoms held, in a cell of 1.24 nm² by 27.5 Å, with a dipole correction. Its k-mesh is 2×2 shifted for structures and 3×3 for energies, which are extrapolated from a Gaussian smearing of 0.2 eV. Each energy had a search for lower electronic states. rev-vdW-DF2's also tested for a magnet, and the other methods have spin only where it found one. In a bond or a structure the slab's atoms are marked (s) and the layer's (l), and z is from the slab's highest atom under the layer alone. Atoms count as bonded within 1.22 times the sum of their covalent radii plus 0.1 Å, and hollows of different stacking aren't told apart. Wavenumbers are with the slab held still, so by the reduced mass the stretch of a bond to one of its atoms is too low, by up to about half where that atom is much the lighter. The layer is held still too, so the stretch of a heavy atom's bond to one of its light atoms can be several times too low. The layer serves as the surface. Its atoms stay near their places in the lowest arrangement found in which all touch the slab, and none of the slab's moves by over about 1.8 Å. Each energy is taken against that layer alone. Whatever the equation names is added to the whole layer. Whether such a layer would form, or last at a process's temperature, isn't tested here. Each reactant and product is at its lowest found, in a cell of its own with the whole layer.", "the_layer_alone_in_rev-vdW-DF2": {"copies_by_their_bonds": {"W to 1 Si": 8, "W to 5 Si and 2 W": 5, "W to 2 Si": 4, "W to 3 Si and 1 W": 3, "W to 2 Si and 1 W": 2, "W to 5 Si and 1 W": 1}, "contacts_of_bonding_length_between_copies": {"W–W": 73}}, "search": "The learned potential PET-MAD began 18 scans and 40 guesses with the bonds half made, and refined the lowest. DFT tried 4 of its lowest paths, and a lower one may exist. Moves between sites are taken to be faster than the step.", "known_errors": ["Against 15 barriers of small molecules on Ru, Rh, Ir and NiAl, derived from measurements (three are those of functionals that match molecular beams, one of them RPBE), the mean absolute error was 0.41 eV (46% of the mean size) in rev-vdW-DF2, 0.50 (55%) in r²SCAN+rVV10, 0.35 (39%) in optB88-vdW and 0.16 (18%) in RPBE. On average rev-vdW-DF2 put the 7 from the gas 0.56 eV (77%) too low, the 5 splittings on the surface 0.29 eV (31%) too low and the 3 recombinations 0.28 eV (22%) too high. In rev-vdW-DF2, 29 differences between them of over 0.2 eV (0.87 on average) were 58% off, and 86% had the right sign. So rev-vdW-DF2 missed our pass mark (0.2 eV and 25%, with differences under 50% off and 85% right in sign). RPBE met it. Trends between faces are barely tested. No measured case had a halogen, a precursor or a large ligand, or was on Mo or a silicide.", "In all 26 whole reactions that were checked against tabulated enthalpies (of metal halides, carbonyls and RuO₄), all four methods put the way from the gaseous precursor to the film too far uphill, by a mean 1.6 to 1.9 eV a molecule (47% to 57% of the mean size). Their spread doesn't show this error, and how it's shared among the steps is unknown.", "That check is of clean faces. Among spectators only two values were checked, water's binding among O on Ru and CO's barrier to burning among O on Rh (with 0.44 of a layer, against the measured 0.5), and the mean absolute error was 0.18 eV (20% of the mean size) in rev-vdW-DF2, 0.33 (37%) in r²SCAN+rVV10, 0.18 (21%) in optB88-vdW and 0.27 (30%) in RPBE. These are too few for a pass.", "A lower arrangement may exist. A fragment that is no step's reactant has seldom had such a start.", "Of 161 random states and tops on covered faces, a search twice as long from another seed found one lower by over 0.1 eV for 29 (18%), by 1.12 eV at most, and only a higher one for 25. It found one for 1 of the 2 that had none.", "In 14 random cases with no spin in the narrower cells, VASP's r²SCAN+rVV10 gave the saddles' heights over their two ends within 0.008 eV of this program's on average (1.0% of their mean size), and 0.04 eV at worst."], "outcome": "On the lowest proposed path DFT couldn't converge this step's saddle, so the barrier is only an estimate, which may be too high or too low. The top is no stationary point: DFT relaxed it with its reacting coordinates held where PET-MAD's path was highest, and with springs on any other bond within the adsorbate that was about to part. ", "top_above_the_reactants_eV": {"clean": {"rev-vdW-DF2": 0.08, "r²SCAN+rVV10": 0.08, "optB88-vdW": 0.11, "RPBE": 0.29}}, "top_above_the_free_molecule_eV": {"clean": {"rev-vdW-DF2": -0.89, "r²SCAN+rVV10": -1.36, "optB88-vdW": -1.02, "RPBE": 0.02}}, "in_rev-vdW-DF2": {"apart": {"WF6*": "W to 5 W; F to 1 W (×5)"}, "at_the_top": {"bonds_to_the_slab_Å": {"W1–W(l)": [2.77, 2.99, 3.01, 3.04, 3.05], "F2–W(l)": [2.31], "F4–W(l)": [2.04], "F5–W(l)": [2.0], "F6–W(l)": [2.09], "F7–W(l)": [2.07]}, "own_bonds_Å": {"W1–F2": 2.0, "W1–F3": 1.93, "W1–F4": 2.07, "W1–F5": 2.36, "W1–F6": 2.04, "W1–F7": 2.06}, "bader_charge_e": -1.98, "bader_charges_e": {"W1": 1.95, "F2": -0.67, "F3": -0.61, "F4": -0.66, "F5": -0.67, "F6": -0.66, "F7": -0.66}, "work_function_eV": {"the_layer_alone": 4.53, "with_it": 5.25}, "wavenumbers_cm-1": "115i 58 79 107 125 149 154 194 225 274 301 335 353 364 393 430 436 452 462 494 583"}}, "notes": ["WF6* is bound differently on the clean face (F to 1 Si (×2)), so the two faces' values are of unlike states.", "On the clean face, the saddle's mode hardly changes the reacting W–F distance, so it's mainly another motion, such as a turn, a slide or an approach to the slab.", "The two faces' tops are bound in unlike ways, so their difference includes a change of path."], "doubts": ["Some of these results are doubtful; see the notes after them."], "notes_on_the_results": {"doubts": ["In rev-vdW-DF2 1 of 3 starts of WF6* didn't stay as they were. The lowest of those became WF5* + F*, 1.53 eV below the given state, which may be short-lived.", "On PET-MAD 14 of 112 starts of WF6* broke up, so it may split as it lands. Its state is only the lowest that stayed whole.", "The layer itself may not last. In rev-vdW-DF2 a structure of it in which a copy rose out of contact with the slab lay 0.14 eV lower, and was set aside."]}, "run_times": ["a search for a fragment's layers with the learned potential PET-MAD (112 atoms): 5,081 s on 16 vCPUs (AMD EPYC).", "anneals by molecular dynamics, and relaxations with a learned potential, and not DFT (107 atoms): 39 s on one shared H100.", "relaxations with a learned potential, and not DFT (107 atoms): 2 s on one shared H100.", "rev-vdW-DF2 relaxation of a slab in our DFT code, 5 runs (107 atoms): 163 to 256 s each on 16 vCPUs (AMD EPYC, Intel Xeon).", "rev-vdW-DF2 single point on a slab in our DFT code, with a search for lower electronic states, 4 runs (107 to 114 atoms): 27 to 1,037 s each on 16 vCPUs (AMD EPYC, Intel Xeon).", "a search for a fragment's poses with the learned potential PET-MAD (114 atoms): 1,877 s on 16 vCPUs (Intel Xeon).", "a search for a step's saddles with the learned potential PET-MAD (114 atoms): 802 s on 16 vCPUs (AMD EPYC).", "rev-vdW-DF2 search for a saddle and its ends in our DFT code, with the learned potential PET-MAD choosing the steps (114 atoms): 6,923 s on 16 vCPUs (Intel Xeon).", "r²SCAN+rVV10 single point on a slab in our DFT code, with a search for lower electronic states, 2 runs (107 to 114 atoms): 160 to 396 s each on 16 vCPUs (AMD EPYC, Intel Xeon).", "optB88-vdW single point on a slab in our DFT code, with a search for lower electronic states, 2 runs (107 to 114 atoms): 53 to 92 s each on 16 vCPUs (AMD EPYC, Intel Xeon).", "RPBE single point on a slab in our DFT code, with a search for lower electronic states, 2 runs (107 to 114 atoms): 47 to 55 s each on 16 vCPUs (AMD EPYC).", "rev-vdW-DF2 force constants of an adsorbate by finite differences in our DFT code, 2 runs (114 atoms): 248 to 361 s each on 16 vCPUs (AMD EPYC)."]}